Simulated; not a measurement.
{"formula": "SmNbO4", "space_group": "C2/c", "property": "Seebeck coefficient against doping and temperature", "of": {"carriers": "holes"}, "method": {"name": "Boltzmann equation at a constant relaxation time, on r²SCAN's bands with spin–orbit coupling", "program": "VASP 6.6.1 and BoltzTraP2 26.3.1", "known_error": "In our only tests with gaps over 1 eV in r²SCAN, on three oxides and TiCoSb, whose gaps reach 2.2 eV, it fell short of all 14 measured coefficients, typically by a third."}, "notes": ["The bands are VASP's, with its own PAW files, since our DFT code can't give spin–orbit coupling with the PAW files that we made to hold 4f in the core. So their gap without the coupling can differ from the ground state's.", "BoltzTraP2 interpolated the bands from 335 k-points that symmetry leaves distinct, and misses further points near the edges by about 2 meV.", "Each mass is that of one parabolic band with as many holes and the same conductivity or Seebeck coefficient.", "The values without an axis are for grains of all orientations side by side. In so low a symmetry the axes are the conductivity's principal ones, which are found anew at each doping and temperature.", "While one sign of carrier conducts, the coefficient depends on how the relaxation time changes with energy, and not on its length. The second set of values has scattering in proportion to the density of states, which in doped crystals missed measurements by more, nearly always falling short, and sometimes had the wrong sign.", "Doping only moves the Fermi level in the static crystal's bands, which is crude at 10²¹ per cm³. Phonon drag and polarons are left out, and whether the crystal can be so doped or so heated isn't calculated.", "The remaining notes are on the crystal's structure and ground state.", "Sm is calculated as trivalent, with its 4f electrons held in the core, so their moment and levels are left out. Its PAW file is pslibrary's, regenerated with an added f projector that was set by agreement with VASP.", "Sm's empty 4f level may really lie below the conduction band, and narrow the gap.", "The gap in r²SCAN is usually too narrow, unless a real 4f level lies inside it."], "caution": "Some of these results are doubtful; see the notes after them.", "values": {"net_doping_per_cm3": [1e+18, 1e+19, 1e+20, 1e+21], "seebeck_coefficient_microvolt_per_K": {"300 K": [632, 435, 248, 109], "600 K": [752, 554, 358, 178], "900 K": [814, 616, 418, 228]}, "seebeck_coefficient_with_scattering_by_density_of_states_microvolt_per_K": {"300 K": [549, 352, 164, 33], "600 K": [658, 460, 265, 91], "900 K": [727, 529, 332, 145]}, "seebeck_coefficient_by_axis_microvolt_per_K": {"best conducting": {"300 K": [626, 429, 242, 101], "600 K": [742, 544, 348, 167], "900 K": [804, 606, 408, 218]}, "second": {"300 K": [626, 429, 239, 103], "600 K": [745, 547, 351, 175], "900 K": [811, 612, 415, 226]}, "third": {"300 K": [685, 488, 301, 143], "600 K": [797, 599, 401, 211], "900 K": [845, 647, 449, 254]}}, "conductivity_over_relaxation_time_1e18_per_ohm_m_s": {"300 K": [0.013, 0.13, 1.3, 11], "600 K": [0.0096, 0.095, 0.94, 8.2], "900 K": [0.0069, 0.069, 0.68, 6.2]}, "conductivity_over_relaxation_time_by_axis_1e18_per_ohm_m_s": {"best conducting": {"300 K": [0.021, 0.21, 2.1, 17], "600 K": [0.015, 0.14, 1.4, 12], "900 K": [0.0099, 0.099, 0.98, 8.8]}, "second": {"300 K": [0.014, 0.14, 1.3, 10], "600 K": [0.0094, 0.094, 0.92, 7.8], "900 K": [0.0066, 0.066, 0.65, 5.9]}, "third": {"300 K": [0.0042, 0.043, 0.44, 5.6], "600 K": [0.0047, 0.047, 0.47, 4.7], "900 K": [0.004, 0.04, 0.4, 3.9]}}, "fermi_level_below_the_valence_band_top_eV": {"300 K": [-0.12, -0.06, 0.0, 0.1], "600 K": [-0.32, -0.2, -0.08, 0.06], "900 K": [-0.55, -0.37, -0.19, 0.0]}, "conductivity_mass_in_electron_masses": {"300 K": [2.1, 2.1, 2.2, 2.6], "600 K": [2.9, 3.0, 3.0, 3.4], "900 K": [4.1, 4.1, 4.1, 4.6]}, "seebeck_mass_in_electron_masses": {"300 K": [2.9, 3.0, 3.1, 4.0], "600 K": [3.7, 3.7, 3.7, 4.0], "900 K": [4.0, 4.0, 4.0, 4.1]}, "highest_power_factor_over_relaxation_time_1e10_W_per_m_K2_s": {"300 K": 13, "600 K": 26, "900 K": 32}, "doping_at_that_power_factor_per_cm3": {"300 K": 8e+20, "600 K": 1e+21, "900 K": 1e+21}, "seebeck_coefficient_at_that_power_factor_microvolt_per_K": {"300 K": 119, "600 K": 178, "900 K": 228}, "gap_of_these_bands_eV": 4.17}, "structure": {"cell": {"a": 7.204, "b": 11.203, "c": 5.151, "beta": 131.66}, "sites": [["Sm", "4e", 0, 0.1285, 0.25], ["Nb", "4e", 0, 0.6075, 0.25], ["O", "8f", 0.1553, 0.2916, 0.6604], ["O", "8f", 0.2437, 0.4671, 0.1927]], "relaxed_in": "r²SCAN", "starting_structure": "a calculated one from the Materials Project"}, "ground_state": {"method": "r²SCAN", "program": "our DFT code", "energy_above_hull_meV_per_atom": 0, "magnetic_order_without_4f_moments": "none"}, "notes_on_the_results": {"notes": ["The bands have a gap of 4.17 eV, against a gap of 4.17 eV without spin–orbit coupling. The 4f electrons of Sm are held in the core. That leaves out their moments, which would scatter the carriers, and their levels, which may lie in the gap and trap them.", "Within 0.3 eV of their top, the valence bands have maxima at Γ (one valley), at a point near k = (0.29, 1, −0.33) (2 valleys, 0.08 eV lower) and at the zone-boundary point k = (0, 1, 0) (one valley, 0.19 eV lower). Here k is in the reciprocal axes of the conventional cell. Valleys with a barrier of under 15 meV between them count as one.", "The highest power factor is sought among the dopings of 10¹⁷ to 10²¹ per cm³ that give the coefficient the carriers' own sign, and leave the Fermi level within 0.5 eV of the gap. At 600 and 900 K it is still rising at one of those limits."]}, "run_times": {"this_property": ["VASP, r²SCAN single point, 2 runs (12 atoms): 90 s (32 k-points, light settings) and 5.5 min (128 k-points) on 4 vCPUs (AMD EPYC).", "VASP, r²SCAN single point with band energies (12 atoms, 60 k-points, bands at 120 k-points): 2.9 min on 16 vCPUs (AMD EPYC).", "VASP, r²SCAN+SOC single point with band energies, 3 runs (12 atoms, 60 k-points): from 12 min (bands at 42 k-points) to 38 min (bands at 254 k-points) on 16 vCPUs (AMD EPYC), summing to 66 min.", "BoltzTraP2, band interpolation and Boltzmann transport (12 atoms, 11 bands, 335 irreducible k-points): 8 s on 4 vCPUs (Intel Xeon).", "BoltzTraP2, band interpolation and search for valleys (12 atoms, 11 bands, 335 irreducible k-points): 4 s on 4 vCPUs (Intel Xeon).", "Together these used 19 vCPU-hours."]}}